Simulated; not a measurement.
{"formula": "Ba2CuGa3Al4", "space_group": "P-4m2", "property": "plasma frequency and Fermi velocity", "method": {"name": "r²SCAN", "program": "The DFT code and BoltzTraP2 26.3.1", "known_error": "In our tests on 28 metals, its plasma frequencies missed the measured ones by 13% in the median and were mostly too high, most of all in the magnets Fe and FeSn, at 1.7 and 2.6 times the measured."}, "notes": ["BoltzTraP2 interpolated the bands from 4125 irreducible k-points. The sums over the Fermi surface are at 300 K, without spin–orbit coupling. The plasma frequency is Drude's, unscreened. All electrons are taken to have one mean free path λ, which isn't calculated. Correlations that make electrons heavier are left out."], "structure": {"cell": {"a": 4.468, "c": 11.08}, "sites": [["Ba", "2g", 0, 0.5, 0.2457], ["Cu", "1a", 0, 0, 0], ["Ga", "1b", 0.5, 0.5, 0], ["Ga", "2g", 0, 0.5, 0.6357], ["Al", "1c", 0.5, 0.5, 0.5], ["Al", "1d", 0, 0, 0.5], ["Al", "2g", 0, 0.5, 0.8824]], "relaxed_in": "r²SCAN", "starting_structure": "a calculated one from the Alexandria database"}, "values": {"plasma_frequency_eV": 3.55, "rms_fermi_velocity_1e5_m_per_s": 5.57, "resistivity_times_mean_free_path_1e-16_ohm_m2": 23.5, "lowest_plasma_frequency_eV": 2.39, "highest_plasma_frequency_eV": 4.01, "resistivity_times_mean_free_path_along_best_axis_1e-16_ohm_m2": 18.8, "resistivity_times_mean_free_path_along_worst_axis_1e-16_ohm_m2": 46.6}, "ground_state": {"method": "r²SCAN", "program": "dft", "energy_above_hull_meV_per_atom": 61, "magnetic_order": "none"}, "notes_on_the_results": {"notes": ["The plasma frequency is 4.01 eV in the ab plane and 2.39 along c, with a root mean square of 3.55. On their own k-mesh, these sums have 0.34 states per eV and atom at the Fermi level.", "The resistivity times λ is 18.8 × 10⁻¹⁶ Ω m² in the ab plane and 46.6 along c, with a harmonic mean of 23.5."]}, "run_times": {"this_property": ["r²SCAN single point with band energies (10 atoms, 196 k-points, bands at 50 k-points): 22 s on 4 vCPUs (AMD EPYC).", "r²SCAN single point with band energies, 11 runs (10 atoms, 196 k-points): from 10 s (bands at 105 k-points) to 59 s (bands at 2,062 k-points) on 16 vCPUs (AMD EPYC), summing to 5.0 min.", "BoltzTraP2, band interpolation and Boltzmann transport, 5 runs (10 atoms): from 4 s (4 bands, 50 irreducible k-points) to 15 s (6 bands, 1,518 irreducible k-points) on 4 vCPUs (AMD EPYC), summing to 32 s.", "BoltzTraP2, band interpolation and Boltzmann transport (10 atoms, 6 bands, 4,125 irreducible k-points): 2.2 min on 32 vCPUs (AMD EPYC).", "Together these used 2.6 vCPU-hours."]}}